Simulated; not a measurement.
{"formula": "Mg7Sb", "space_group": "Fm-3m", "property": "Bader charges", "method": {"name": "r²SCAN, with Bader's analysis of the density", "program": "our DFT code", "known_error": "In our tests on over 100 crystals, our DFT code's and VASP's mean charges of an element differed by 0.01 e in the median, and by about 0.3 e at most, in perchlorates, where our DFT code's match a calculation with all the electrons."}, "notes": ["A Bader charge is not an oxidation state: in a salt it's usually smaller, and in an alloy it also counts how the atoms share the space.", "Our own script averages the atoms' charges, and gives any maximum of the density on a bond between two like atoms of a non-metal or metalloid to those atoms.", "Electrons between the atoms, as in an electride, count as an atom's unless the density has a maximum there.", "The values leave out spin–orbit coupling."], "caution": "Some of these results are doubtful; see the notes after them.", "structure": {"cell": {"a": 8.982}, "sites": [["Mg", "4a", 0, 0, 0], ["Mg", "24d", 0, 0.25, 0.25], ["Sb", "4b", 0.5, 0.5, 0.5]], "relaxed_in": "r²SCAN", "starting_structure": "a calculated one from the Alexandria database"}, "values": {"mean_charges_e": {"Mg": null, "Sb": -2.71}, "mean_basin_volumes_Å3": {"Mg": 13.3, "Sb": 50.8}, "electrons_outside_the_atoms_per_formula_unit": null}, "ground_state": {"method": "r²SCAN", "program": "our DFT code", "energy_above_hull_meV_per_atom": 81, "magnetic_order": "none"}, "notes_on_the_results": {"notes": ["The density has maxima away from the nuclei, whose 3.69 electrons per formula unit belong to no atom.", "Some are so faint that a small change of the density could remove them. Mg has +0.92 e with them and about +0.39 without, so its charge is not settled.", "The basins leave out 21% of the cell, where the density is under 0.001 electrons per bohr³ or belongs to no atom.", "The remaining notes are on the crystal's structure and ground state.", "Learned potentials relaxed some other structures of this formula and put them higher, and DFT didn't calculate them, so one may still be lower."]}, "run_times": {"this_property": ["Our DFT code, r²SCAN single point with Bader charges (8 atoms, 8×8×8 k-mesh): 13 s on 4 vCPUs (AMD EPYC)."]}}